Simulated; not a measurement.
{"formula": "Y2CoIr3P4", "space_group": "P-4m2", "property": "Bader charges", "method": {"name": "r²SCAN, with Bader's analysis of the density", "program": "our DFT code", "known_error": "In our tests on over 100 crystals, our DFT code's and VASP's mean charges of an element differed by 0.01 e in the median, and by about 0.3 e at most, in perchlorates, where our DFT code's match a calculation with all the electrons."}, "notes": ["Sites are numbered by element in the order of the structure's list, and are given only where an element's atoms differ by 0.05 e or more.", "A Bader charge is not an oxidation state: in a salt it's usually smaller, and in an alloy it also counts how the atoms share the space.", "Our own script averages the atoms' charges, and gives any maximum of the density on a bond between two like atoms of a non-metal or metalloid to those atoms.", "Electrons between the atoms, as in an electride, count as an atom's unless the density has a maximum there.", "The values leave out spin–orbit coupling.", "The remaining notes are on the crystal's structure and ground state.", "r²SCAN puts the magnetic metals Cr, Fe and Co too low in energy beside many of their compounds, so one that has been made can seem unstable, most of all where that element is among its competing phases.", "r²SCAN can give a metal moments that are too large, or that the real one lacks, and can choose the wrong order."], "structure": {"cell": {"a": 4.119, "c": 9.311}, "sites": [["Y", "2g", 0, 0.5, 0.2554], ["Co", "1a", 0, 0, 0], ["Ir", "1b", 0.5, 0.5, 0], ["Ir", "2g", 0, 0.5, 0.6156], ["P", "1c", 0.5, 0.5, 0.5], ["P", "1d", 0, 0, 0.5], ["P", "2g", 0, 0.5, 0.87]], "relaxed_in": "r²SCAN", "starting_structure": "a calculated one from the Alexandria database"}, "values": {"mean_charges_e": {"Y": 1.79, "Co": 0.15, "Ir": -0.81, "P": -0.32}, "charges_of_unlike_sites_e": {"Ir1": -0.78, "Ir2": -0.83, "P1": -0.13, "P2": -0.14, "P3": -0.51}, "mean_basin_volumes_Å3": {"Y": 14.2, "Co": 12.6, "Ir": 19.2, "P": 14.8}}, "ground_state": {"method": "r²SCAN", "program": "our DFT code", "energy_above_hull_meV_per_atom": 75, "magnetic_order": "antiferromagnetic"}, "run_times": {"this_property": ["Our DFT code, r²SCAN single point with Bader charges (20 atoms, 288 k-points, spin-polarised): 82 s on 16 vCPUs (AMD EPYC)."]}}